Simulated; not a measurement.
{"formula": "Ga2Se2S", "space_group": "Cc", "property": "second-order optical susceptibility", "method": {"name": "r²SCAN perturbation theory to third order, for the electrons at low frequency with the ions held", "program": "The DFT code, with our own scripts for the figures over directions", "known_error": "In our tests on 17 crystals with gaps over 1.5 eV in r²SCAN, a main entry was typically 15% from the one measured with infrared light and at worst 3 times it, in NaNO₂, and small entries were far rougher."}, "notes": ["The response has local fields but no excitons, and keeps r²SCAN's own gap, which is about 2.0 eV on its k-mesh, though a mesh can miss the band edges.", "d is half of χ⁽²⁾, in Voigt's notation with x along a, y along b and z normal to both. Symmetry, and Kleinman's at low frequency, gives the entries that aren't listed, and all change sign in the inverted crystal.", "A powder's d is Kurtz and Perry's root mean square over orientations, which ignores phase matching. The largest d is a size, without its sign.", "The remaining notes are on the crystal's structure and ground state.", "The gap in r²SCAN is typically 20 to 30% too narrow, by our tests."], "structure": {"cell": {"a": 11.625, "b": 6.636, "c": 7.375, "beta": 120.89}, "sites": [["Ga", "4a", 0, 0.0615, 0], ["Ga", "4a", 0.1574, 0.3972, 0.4925], ["Se", "4a", 0.0217, 0.4161, 0.1071], ["Se", "4a", 0.3595, 0.3997, 0.1147], ["S", "4a", 0.1965, 0.0894, 0.6265]], "relaxed_in": "r²SCAN", "starting_structure": "a calculated one from the Open Quantum Materials Database"}, "values": {"powder_d_pm_per_V": 16.6, "largest_d_with_pump_and_harmonic_polarised_alike_pm_per_V": 38.1, "light_polarised_for_that_d": "at θ = 1° from z and φ = 0° from x", "d_pm_per_V": {"d33": -38.1, "d31": 12.0, "d32": 9.47, "d11": -2.5, "d13": -1.34, "d12": -1.17}, "refractive_indices_for_light_polarised": {"at θ = 67° from z and φ = 0° from x": 2.446, "along b": 2.483, "at θ = 23° from z and φ = 180° from x": 2.546}, "miller_ratio_pm_per_V": 0.118}, "ground_state": {"method": "r²SCAN", "program": "dft", "energy_above_hull_meV_per_atom": 4, "magnetic_order": "none"}, "notes_on_the_results": {"notes": ["Miller's ratio is the powder's d over the cube of the mean linear susceptibility. The run bounds its own numerical error at 0.02 pm/V in an entry of d."]}, "run_times": {"this_property": ["r²SCAN DFPT Raman tensors and χ⁽²⁾ with their ground state (10 atoms, 48 k-points, 294-point k-mesh for the density and further k-points of its own for the field's response): 9.1 min on 16 vCPUs (Intel Xeon)."]}}